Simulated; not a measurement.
{"formula": "C14H20CoN8O8", "space_group": "P-1", "property": "band gap", "method": {"name": "HSE06, without phonons or spin–orbit coupling", "program": "dft", "known_error": "In our tests on 44 magnetic insulators of 3d metals, HSE06 missed the measured gap, mostly an edge of absorption, by 0.7 eV on average, and was usually too wide."}, "notes": ["The least direct gap is taken within one spin.", "Excitations within a partly filled d shell can absorb light far below this gap.", "Coordinates of k are in the reciprocal axes of the conventional cell.", "The remaining notes are on the crystal's structure and ground state.", "r²SCAN makes azides too stable beside N₂. So an azide can seem stable though the real one would release energy by giving off N₂.", "r²SCAN+rVV10 can choose the wrong magnetic order, or give one to a crystal that really has none."], "caution": "The crystal's structure or ground state is in some doubt; see the notes after the results.", "structure": {"cell": {"a": 7.264, "b": 7.521, "c": 8.484, "alpha": 92.21, "beta": 92.85, "gamma": 93.43}, "sites": [["Co", "1a", 0, 0, 0], ["C", "2i", 0.1953, 0.5826, 0.3296], ["C", "2i", 0.2607, 0.7521, 0.3771], ["C", "2i", 0.3142, 0.4694, 0.259], ["C", "2i", 0.3748, 0.5911, 0.8433], ["C", "2i", 0.4415, 0.3029, 0.7043], ["C", "2i", 0.4972, 0.5268, 0.241], ["C", "2i", 0.5004, 0.9896, 0.4104], ["O", "2i", 0.0339, 0.2738, 0.0118], ["O", "2i", 0.2085, 0.5342, 0.8466], ["O", "2i", 0.2817, 0.9872, 0.0779], ["O", "2i", 0.4443, 0.7357, 0.905], ["N", "2i", 0.0083, 0.0958, 0.3281], ["N", "2i", 0.0872, 0.9851, 0.7709], ["N", "2i", 0.101, 0.1722, 0.4281], ["N", "2i", 0.4396, 0.8052, 0.3605], ["H", "2i", 0.0626, 0.6577, 0.9393], ["H", "2i", 0.052, 0.5418, 0.344], ["H", "2i", 0.0968, 0.3484, 0.9371], ["H", "2i", 0.1749, 0.8499, 0.4273], ["H", "2i", 0.2636, 0.3381, 0.2151], ["H", "2i", 0.3335, 0.896, 0.0092], ["H", "2i", 0.3011, 0.2478, 0.7127], ["H", "2i", 0.3617, 0.0957, 0.0744], ["H", "2i", 0.3621, 0.9841, 0.6331], ["H", "2i", 0.4036, 0.0766, 0.3554]], "relaxed_in": "r²SCAN+rVV10", "starting_structure": "a measured one from the Crystallography Open Database"}, "values": {"band_gap_eV": 2.54, "gap_type": "indirect", "valence_top_at": "zone-boundary point k = (0, 0.5, 0)", "conduction_bottom_at": "Γ", "least_direct_gap_eV": 2.59, "least_direct_gap_at": "Γ"}, "ground_state": {"method": "r²SCAN+rVV10", "program": "dft", "energy_above_hull_meV_per_atom": 244, "band_gap_eV": 1.06, "magnetic_order": "ferromagnetic", "kind_of_order_is_decided_in_this_method": false}, "notes_on_the_results": {"notes": ["Both edges belong to the majority spin.", "The remaining notes are on the crystal's structure and ground state.", "Its volume ends 6% smaller than in the measured structure from which it began. The calculation leaves out thermal and zero-point expansion.", "The magnetic order is undecided, since the lowest states are too close to rank with confidence. The spins lie 7.3 Å or more apart and hardly couple, so they would be paramagnetic at all but the lowest temperatures."]}, "run_times": {"this_property": ["HSE06 single point with band energies (51 atoms, 16 k-points, bands at 4 k-points, spin-polarised): 2.0 min on 16 vCPUs (Intel Xeon)."]}}